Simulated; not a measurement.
{"property": "core-level binding energies and their shifts (XPS)", "surface": "Si(100)-(2×1), with one F on each dimer atom", "species": "HfCl4 (hafnium tetrachloride), adsorbed whole. Its Hf is bonded to 1 F of the surface.", "structure_from": "r²SCAN+rVV10 in our DFT code relaxed it, after a search with a learned potential. It's the lowest structure found in which the adsorbate stays whole, but the search also met a lower product of a reaction. In that functional it lies at -0.64 eV from the clean slab and the free adsorbate.", "series": ["Core levels after adsorption of compounds of Hf on Si(100)-(2×1), with one F on each dimer atom, changing the ligands", "Core levels after adsorption of the compounds MCl4 on Si(100)-(2×1), with one F on each dimer atom, changing the central atom M", "Core levels after adsorption of HfCl4 on Si(100), changing how the surface is ended"], "slab": "The slab was cut from the bulk crystal, with 7 atomic layers and an H-capped back. The lowest 2 layers and their H are held. Here its cell has 56 Si, 16 H, 8 F, Hf and 4 Cl in all, on 1.18 nm², which makes 0.85 of the added species per nm².", "definition": "A binding energy is the energy that takes one electron out of that atom's core shell, with the other electrons relaxed and the nuclei held, as in the main line of an X-ray photoelectron spectrum (XPS). It counts from the clean face's vacuum level, with the substrate's own lines held where they are on the clean face, as spectra are aligned in practice. A measured spectrum counts from the sample's Fermi level, and so lies several eV lower, so it's the distances between the lines here, the substrate's included, that compare with one. A shift is this line less the other, so that a positive one is a higher binding energy. Its initial-state part is the change in the depth of the shell's Kohn–Sham level without a hole, and its final-state part is the rest, which is negative where the hole is better screened. Satellites, multiplets and vibrations are left out.", "method": "Plane-wave PAW DFT in VASP 6.6.1, in r²SCAN, HSE06 and PBEsol, all on that one structure, with a cutoff of 450 eV, real-space projectors, Gaussian smearing of 0.05 eV, a shifted 2×2 mesh, and the Coulomb kernel cut off across the vacuum. The PAW files are Si_GW, H, F, Hf_sv_GW and Cl_GW. Each energy is the difference of two self-consistent total energies, with and without the hole (ΔSCF). The hole is spherical and has no spin, and the rest of the core is frozen. The runs have no spin. The electron leaves the slab. Our own classical correction turns the thin slab, with a hole in every cell, into a thick solid with one hole. It treats the hole as a charge in a layered dielectric (after Komsa and Pasquarello, Phys. Rev. Lett. 110, 095505, 2013), whose permittivity is the slab's own answer to a field in r²SCAN. With a hole the bands' fillings are held, with few or no empty bands, so VASP's warnings of too few bands and of their order are expected. The energy is minimised until a step gains under 3 meV, or for at most 16 steps (twice, if those still gain over 30), in PBEsol from the ground state's orbitals, and then in each other functional from the last one's. That aims at the state which grows out of the ground state, though where the hole pulls an empty level down, electrons can drift into it. HSE06 took one point of that mesh, plus r²SCAN's change from there to the whole mesh. Charges are Bader's, from critic2, and count the hole's own. They're only a rough guide to a shift, since a hole makes its atom's basin swell, and the border between two atoms of one element moves easily. So a species' gain of Bader electrons overstates what the hole draws from the slab, most of all where its atom is bonded to the surface. A bond here is a distance within about 0.4 Å of the sum of two covalent radii.", "scale": "The calculation gives only differences, so each functional is made to match one measured line of each element, which no shift depends on: Hf 4f7/2 at 14.2 eV from the Fermi level in hafnium (as given by the X-Ray Data Booklet), with HSE06 made to match r²SCAN on HfCl4 gas instead; Cl 2p3/2 at 207.39 eV in HCl gas (as given by Beach, 1985); F 1s at 694.31 eV in HF gas (as given by Beach, 1985); Si 2p3/2 at 107.1 eV in SiH4 gas (our estimate from the 107.3 eV that Ozaki et al., 2016 give for Si 2p, which we take for the doublet's centre). ", "known_errors": "Our lab check was on bare and ended faces of Si, Ge, diamond and SiC, small organic molecules on Si and Ge, and bare III–V faces. r²SCAN missed 31 measured shifts between two lines of one element in one sample by 0.12 eV on average, or 25% of their mean size (HSE06 by 0.12 eV and PBEsol by 0.14 eV), and by 0.6 at most, and had the right sign in 24 of the 25 of 0.2 eV or more. It missed 6 distances between lines of unlike elements by 0.17 eV on average, or 0.06% (HSE06 by 0.16 eV and PBEsol by 0.24 eV), and by 0.3 at most. In a change of those from one species or surface to another it missed by 0.23 eV, or 25% of the changes' mean size. That met our own marks. It had no case like this one, with such a species on this sort of substrate, so these values' errors may be larger. A transition metal's own line in a compound is less sure: r²SCAN missed 6 measured shifts of Ti, Cr, Fe and Co between gases by 0.45 eV on average, or 18% (HSE06 by 0.30 eV). The scale of Hf is set in a metallic crystal, and carries over to other materials less well. On such scales r²SCAN's binding energies of gases were off from measurements by -0.1 to +0.1 eV for Sn, -1.2 to -0.3 eV for Ti, -1.1 to -0.3 eV for Cr, +0.3 to +0.4 eV for Fe and +0.2 to +0.9 eV for Co (at most 0.3%), and no other element was tested. A distance between such a line and another element's has that error too, and shifts between like compounds should be surer. On the molecules by which we chose the PAW files, r²SCAN's shifts differed on average from those of all-electron PySCF, whose whole core relaxes, by 0.04 eV for Hf (2%; 3 molecules; 0.25 eV in the final-state part alone), 0.09 eV for Cl (3%; 7 molecules; 0.03 eV in the final-state part alone), 0.03 eV for F (3%; 8 molecules; 0.01 eV in the final-state part alone) and 0.18 eV for Si (7%; 6 molecules; 0.11 eV in the final-state part alone). In tests on a few insulators and semiconductors, a line moved by 0.03 eV on average and 0.16 at most with the holes twice as far apart, at the same coverage (21 holes, in PBEsol); by 0.03 eV on average and 0.10 at most with a thicker slab (9 holes, in PBEsol); by 0.01 eV on average and 0.08 at most with a finer k-mesh (15 holes, in PBEsol); by 0.03 eV on average and 0.13 at most with a cutoff of 600 eV and exact projectors (9 holes, in r²SCAN). No shift of a surface species from a free molecule was checked against measurements, and such a one also has the error of the face's vacuum level. The lines are for this coverage, and include the field of the species in the other cells. In three PBEsol tests outside metals, a quarter of the coverage moved a line by 0.14 to 0.37 eV, or 14 to 27% of the species' change to the vacuum level. A line also depends on its structure: bonds 0.02 Å shorter moved one molecule's Hf 4f by 0.22 eV.", "substrate": {"about": "Its own lines are of a hole on one atom near the clean slab's middle, which is only 6 Å under its outermost atoms, moved by their initial-state shifts to the mean of that element's atoms there.", "binding_energy_eV": {"Si 2p3/2": {"r²SCAN": 105.54, "HSE06": 105.72, "PBEsol": 105.63}}, "standard_deviation_of_those_atoms'_levels_in_r²SCAN_eV": {"Si": 0.11}, "electronic_permittivity_in_the_slab's_middle_in_r²SCAN": 11.2, "change_of_the_vacuum_level_from_the_clean_face's_in_r²SCAN_eV": 0.05}, "lines": [{"line": "Hf 4f7/2", "atom": "Hf1", "which_is": "Hf in HfCl4, bonded to 4 Cl, and to F of the surface", "atoms_like_it_with_itself": 1, "bond_lengths_ang": {"Cl": [2.29, 2.3, 2.34, 2.34], "surface F": [2.49]}, "height_over_the_clean_face's_outermost_heavy_atom_ang": 1.6, "doubt": "Its energy was slow to settle, probably as electrons drifted into a level that the hole pulls down. So every functional's value may include some or all of that transfer, and a measured line may be split, or lie higher. ", "binding_energy_eV": {"r²SCAN": 23.35, "HSE06": 23.38, "PBEsol": 22.91}, "shifts": [{"from": "free HfCl4's Hf bonded to 4 Cl", "eV": {"r²SCAN": -0.92, "HSE06": -0.89, "PBEsol": -0.98}, "initial-state_part_in_r²SCAN_eV": 0.4, "final-state_part_in_r²SCAN_eV": -1.32}], "in_r²SCAN": {"bader_charge_without_and_with_the_hole_e": [2.36, 2.35], "species'_gain_of_bader_electrons_with_the_hole": 0.14, "correction_for_the_hole's_images_already_included_eV": 3.16}}, {"line": "Cl 2p3/2", "atom": "Cl2", "which_is": "Cl in HfCl4, bonded to Hf", "atoms_like_it_with_itself": 4, "bond_lengths_ang": {"Hf": [2.3]}, "height_over_the_clean_face's_outermost_heavy_atom_ang": 3.0, "binding_energy_eV": {"r²SCAN": 205.0, "HSE06": 205.03, "PBEsol": 204.99}, "shifts": [{"from": "free HfCl4's Cl bonded to Hf", "eV": {"r²SCAN": -1.13, "HSE06": -1.12, "PBEsol": -1.15}, "initial-state_part_in_r²SCAN_eV": 0.0, "final-state_part_in_r²SCAN_eV": -1.13}], "in_r²SCAN": {"bader_charge_without_and_with_the_hole_e": [-0.56, 0.13], "species'_gain_of_bader_electrons_with_the_hole": 0.09, "range_of_the_like_atoms'_initial-state_shifts_from_this_one_eV": [-0.02, 0.33], "correction_for_the_hole's_images_already_included_eV": 3.33}}, {"line": "F 1s", "atom": "F3", "which_is": "surface F bonded to Si, and to Hf of the species", "atoms_like_it_with_itself": 1, "bond_lengths_ang": {"Si": [1.64], "species Hf": [2.49]}, "height_over_the_clean_face's_outermost_heavy_atom_ang": 0.0, "binding_energy_eV": {"r²SCAN": 692.33, "HSE06": 692.29, "PBEsol": 692.18}, "in_r²SCAN": {"bader_charge_without_and_with_the_hole_e": [-0.88, -0.1], "correction_for_the_hole's_images_already_included_eV": 2.76}}], "agreement_of_the_functionals": {"shifts_whose_sign_they_agree_on": 2, "shifts_whose_sign_they_disagree_on": 0, "their_mean_span": "0.06 eV, or 6% of the shifts' mean size"}, "clean_face's_top_atoms'_binding_energies_in_r²SCAN_eV": ["F bonded to Si, 0.0 Å deep: 691.65"], "structure": {"about": "In Å, with z along the outward normal. The atoms with lines are numbered, and the rest of the species and the slab's nearest atoms follow.", "cell_ang": [[10.872, 0.0, 0.0], [0.0, 10.872, 0.0], [0.0, 0.0, 24.0]], "atoms": ["Hf1 0.00 0.00 0.00", "Cl2 -1.27 1.26 1.46", "F3 -1.39 1.39 -1.52", "Cl 1.23 -1.23 1.50", "Cl 1.57 1.22 -1.23", "Cl -1.22 -1.57 -1.23", "Si -1.70 1.70 -3.10", "F 1.81 -1.81 -1.51", "F 1.46 4.19 -1.54", "F -4.19 -1.46 -1.54", "F -1.07 -4.56 -1.54", "F 4.56 1.07 -1.54", "Si -3.40 3.41 -3.09", "Si 0.16 2.58 -4.23", "Si -2.58 -0.16 -4.23", "F -3.78 3.78 -1.58"]}, "run_times": ["the ground state of a slab in VASP, in PBEsol and then r²SCAN, with its answer to a field (85 atoms): 568 s on 16 vCPUs (AMD EPYC).", "the ground state of a slab in VASP, in PBEsol and then r²SCAN and then HSE06 (85 atoms): 913 s on 16 vCPUs (AMD EPYC).", "a core hole of a slab in VASP, in PBEsol and then r²SCAN, 3 runs (85 atoms): 291 to 466 s each on 16 vCPUs (Intel Xeon).", "a core hole of a slab in VASP, in PBEsol and then r²SCAN and then HSE06, 3 runs (85 atoms): 552 to 774 s each on 16 vCPUs (AMD EPYC, Intel Xeon)."]}